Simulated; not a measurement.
{"formula": "SrB2O4", "space_group": "P2_1/c", "property": "band gap under pressure", "method": {"name": "r²SCAN, from cells of slightly less and more volume with the shape and atoms relaxed, at 0 K", "program": "dft", "known_error": "In our tests of r²SCAN on nine mostly stiff crystals without moments, the gap's dE/d ln V was on average 1.0 eV from the measured one and its dE/dP 7 meV per GPa, though a soft crystal's error per GPa can be many times that."}, "notes": ["The remaining notes are on the crystal's structure and ground state.", "The gap in r²SCAN is typically 20 to 30% too narrow, by our tests."], "caution": "Some of these results are doubtful; see the notes after them.", "structure": {"cell": {"a": 5.369, "b": 11.353, "c": 4.893, "beta": 108.97}, "sites": [["Sr", "4e", 0.1872, 0.1037, 0.3277], ["B", "4e", 0.2711, 0.7289, 0.8001], ["B", "4e", 0.4623, 0.5846, 0.5508], ["O", "4e", 0.1106, 0.7377, 0.9951], ["O", "4e", 0.2908, 0.0108, 0.8607], ["O", "4e", 0.3668, 0.6084, 0.7917], ["O", "4e", 0.4983, 0.69, 0.4071]], "relaxed_in": "r²SCAN", "starting_structure": "a guess, made by putting other elements into another crystal's structure, and relaxing or resizing it with learned potentials"}, "values": {"gap_slope_with_pressure_meV_per_GPa": null, "gap_slope_with_log_volume_eV": null, "least_direct_gap_slope_with_log_volume_eV": -9.78, "hydrostatic_bulk_modulus_GPa": 112}, "ground_state": {"method": "r²SCAN", "program": "dft", "energy_above_hull_meV_per_atom": 0, "band_gap_eV": 6.97, "magnetic_order": "none"}, "notes_on_the_results": {"notes": ["With 2% less and more volume (steps of 0.02 in ln V), and the shape and atoms relaxed, the pressure changes by +2.36 and −2.13 GPa, which is a bulk modulus of 112 GPa. Each 1% of volume changes a by 0.43%, b by 0.24% and c by 0.23%, and the angles too.", "The r²SCAN gap changes by +181 meV when squeezed and by −208 meV when stretched. Those make no single slope, as the bottom of the conduction bands moves to another k-point when squeezed. The squeezed side alone gives a dE/d ln V of −9.04 eV and the stretched side −10.38, and neither counts as a result.", "The least direct gap changes by +195 meV when squeezed and by −196 meV when stretched, so its dE/d ln V is −9.78 eV and its dE/dP is 87.1 meV per GPa."]}, "run_times": {"this_property": ["r²SCAN relaxation in a fixed cell, 7 runs (28 atoms, 140 k-points): from 13 s (3 steps) to 41 s (5 steps) on 16 vCPUs, summing to 3.2 min.", "r²SCAN single point with band energies, 3 runs (28 atoms, 40 k-points): from 12 s (bands at 48 k-points) to 14 s (bands at 47 k-points) on 16 vCPUs (Intel Xeon), summing to 38 s.", "Together these used 61 vCPU-minutes."]}}